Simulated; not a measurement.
{"formula": "CaSc2TiO6", "space_group": "R3", "property": "point defect", "of": {"defect": "F on O's site", "site": ["O", "9b", 0.0786, 0.7088, 0.2828]}, "method": {"name": "HSE06 supercell at one k-point, with the atoms held where r²SCAN left them after a search in PBEsol, and corrected for its size", "program": "VASP 6.6.1, with our DFT code for the band gap and the permittivities, and pydefect 0.10.1 for the correction"}, "notes": ["Charges from +1 to −1 were calculated, in a supercell of 60 atoms whose images lie 9.5 Å apart. There, at one mean-value k-point, away from Γ, VASP relaxed eleven defect structures with PBEsol, and then, with r²SCAN, the best at each charge that the defect held. A relaxation stops, often at its first step in the second functional, once it is predicted to gain under 4 meV more in the first or 8 meV in the second, and that gain is counted. One that runs out of steps may have up to 50 meV left. The size correction (after Kumagai and Oba) uses a static permittivity of 21 to 22 by axis. Of two sites it is on the one that is lowest at a charge of +1, by 0.24 eV in PBEsol. Its other charges were started only there, and on another site its levels may differ.", "Only the nearest neighbours are listed, so longer bonds may be left out.", "In such a compound of Ti, HSE06's gap may be too wide as well as too narrow, and the levels' depths err with it.", "The remaining notes are on the crystal's structure and ground state.", "In a wide-gap oxide of Ti, V, Nb, Ta, Mo or W, the gap in r²SCAN is typically 0 to 15% below the measured edge of absorption, by our tests."], "caution": "Some of these results are doubtful; see the notes after them.", "structure": {"cell": {"a": 5.356, "c": 14.302}, "sites": [["Ca", "3a", 0, 0, 0], ["Sc", "3a", 0, 0, 0.2195], ["Sc", "3a", 0, 0, 0.7236], ["Ti", "3a", 0, 0, 0.5177], ["O", "9b", 0.0182, 0.3345, 0.1246], ["O", "9b", 0.0786, 0.7088, 0.2828]], "relaxed_in": "r²SCAN", "starting_structure": "a calculated one from the Alexandria database"}, "values": {"host_band_gap_eV": 5.21, "stable_charges": [1, 0], "further_charges_may_be_stable": true, "transition_levels": [{"charges": "+1/0", "above_valence_band_eV": 4.15, "below_conduction_band_eV": 1.05}]}, "ground_state": {"method": "r²SCAN", "program": "our DFT code", "energy_above_hull_meV_per_atom": 74, "magnetic_order": "none"}, "notes_on_the_results": {"notes": ["VASP then ran HSE06 on two of the defect's structures and on the perfect cell, with the atoms held. Those are the states that were stable in r²SCAN or might become so, and the hybrid hasn't tested any other charge. The valence-band top is the perfect cell's highest level, moved by r²SCAN's step from its k-point to the true top, and the gap of 5.2 eV is HSE06's by our DFT code.", "As the Fermi level rises through the gap, the defect's charge goes from +1 to 0. (+1/0) lies 4.15 eV above the valence-band top and 1.05 eV below the conduction-band bottom. No negative state was found to be stable in the gap (but no starting structure put a second electron into the first one's distortion).", "Counting from the valence-band top, the study from r²SCAN's energies, in the same gap, has (+1/0) at 4.08 eV. That study's energy at a charge of 0 isn't plain r²SCAN's, whose self-interaction tends to spread a carrier. The trapped electron's energy is taken from its orbital, as calculated in the same structure without that carrier.", "At a charge of +1, it has 2 Sc at 2.12 to 2.30 Å, 1 Ca at 2.23 Å and 1 Ti at 2.32 Å, where O had 2 Sc at 2.02 to 2.14 Å, 1 Ti at 2.05 Å and 1 Ca at 2.24 Å. At a charge of 0, with one unpaired electron and 92% of the atoms' spin on one Ti, it has 2 Sc at 2.10 to 2.29 Å, 1 Ca at 2.22 Å and 1 Ti at 2.27 Å, where O had 2 Sc at 2.02 to 2.14 Å, 1 Ti at 2.05 Å and 1 Ca at 2.24 Å.", "With self-interaction taken out, the study in r²SCAN traps an electron 1.13 eV from the conduction-band bottom, at a charge of 0. Methods can differ by half an eV or more on such a carrier, even on one structure.", "At a charge of −1 the extra electrons spread widely from each of the search's usual starting structures that settled in PBEsol, whose conduction band lies too low. A DX centre isn't ruled out."], "on_the_method": {"known_error": "Twenty donors' levels were 0.13 eV from measured ones on average, but the eight deeper than 0.1 eV were 0.3 off and the worst 1.2."}}, "run_times": {"this_property": ["Our DFT code, r²SCAN single point (10 atoms, 98 k-points): 8 s on 4 vCPUs (Intel Xeon).", "Our DFT code, HSE06 single point with band energies (10 atoms, 50 k-points, bands at 3 k-points): 33 s on 16 vCPUs (AMD EPYC).", "Our DFT code, r²SCAN single point with band energies (10 atoms, 196 k-points, bands at 4 k-points): 16 s on 4 vCPUs (AMD EPYC).", "Our DFT code, r²SCAN DFPT Γ-point phonons, permittivity and Born charges with their ground state (10 atoms, 98 k-points, further k-points of its own for the field's response): 20 s on 16 vCPUs (AMD EPYC).", "pydefect, finite-size charge corrections, 16 runs: 2 to 3 s each on 4 vCPUs (AMD EPYC), summing to 36 s.", "Its runs, timed or not, include those on the perfect crystal, and the semilocal search for the defect's structures."]}}